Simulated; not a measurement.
{"formula": "Sr2NdCu2NbO8", "space_group": "I4/mcm", "property": "orbital make-up of the electronic states", "method": {"name": "r²SCAN+U (U = 3 eV on Cu), with Löwdin's projections of the states", "program": "our DFT code", "known_error": "In our tests on eleven compounds of Cr to Ni, VASP's U, which acts on other orbitals than our DFT code's, gave the d states 1 to 9 points more of the valence edge, in one made the lowest empty state another band's, and moved the d states' centre up by up to 0.4 eV and the anion's p down by up to 0.6 in the five where those were compared, while another choice of orbitals often changes a share by 10 to 60% of itself."}, "notes": ["Our DFT code projects the states on free atoms' orbitals, made orthogonal by Löwdin's method, and our own script averages over energy, so counts and shares are approximate.", "A shell's centre is the mean energy of the middle 80% of its filled states, over all its element's atoms, and its marks are the means around their 10% and 90% points. Its count includes its share of the bonds, so a formally empty shell has one too.", "What a shell has below the lowest energy that is counted, as in the 2s bands of N, O and F, is left out, so its count can be short.", "Energies are from the valence-band top, and states are counted down to −12 eV. A shell may have gaps between its marks, so its centre is a mean and needn't be a level. Weight in a distant band can pull a mark far out, and the centre too.", "The U lowers the filled states of the shell that it acts on and raises the empty ones, so these figures depend on its size.", "The shares of the highest filled and the lowest empty state are means over any states that are degenerate with them. Those within 0.3 eV can differ, since a flatter band nearby can outweigh that state.", "The rest of the states lies in shells that aren't named, such as most elements' outer s, or in no orbital, as between the atoms. Most metals' empty p shells aren't projected on, so their neighbours' counts and shares take in part of that weight.", "The empty d shell of Sr is projected on for the shares, and not for the counts.", "The d shells of Sr and Nd are wide enough to take in part of the neighbours' states, so their weight in the filled states can be too high.", "The remaining notes are on the crystal's structure and ground state.", "Nd is calculated as trivalent, with its 4f electrons held in the core, so their moment and levels are left out. Its PAW file is pslibrary's, regenerated with an added f projector that was set by agreement with VASP.", "In our tests on ten oxides and oxychlorides of divalent Cu, the gap in r²SCAN with a U missed measured ones by 0.4 eV on average, and was from 1.0 too narrow to 0.4 too wide.", "r²SCAN+U can choose the wrong magnetic order, or give one to a crystal that really has none."], "caution": "The crystal's structure or ground state is in some doubt; see the notes after the results.", "values": {"filled_shells": {"Nd 5d": {"electrons_per_atom": 1.3, "centre_eV": -3.11, "lower_mark_eV": -5.4, "upper_mark_eV": -1.4}, "Cu 3d": {"electrons_per_atom": 9.2, "centre_eV": -3.62, "lower_mark_eV": -5.4, "upper_mark_eV": -1.3}, "Nb 4d": {"electrons_per_atom": 2.6, "centre_eV": -4.45, "lower_mark_eV": -5.7, "upper_mark_eV": -2.6}, "O 2p": {"electrons_per_atom": 5.1, "centre_eV": -2.73, "lower_mark_eV": -5.2, "upper_mark_eV": -0.9}}, "shares_within_0.3_eV_of_the_valence_band_top_percent": {"O 2p": 70, "Cu 3d": 25, "the rest": 5}, "shares_within_0.3_eV_of_the_conduction_band_bottom_percent": {"Cu 3d": 67, "O 2p": 18, "Nd 5d": 1, "the rest": 14}, "shares_of_the_highest_filled_state_percent": {"O 2p": 74, "Cu 3d": 22, "Nd 5d": 1, "the rest": 3}, "shares_of_the_lowest_empty_state_percent": {"Cu 3d": 70, "O 2p": 13, "Nd 5d": 1, "the rest": 16}}, "structure": {"cell": {"a": 5.496, "c": 23.461}, "sites": [["Sr", "8g", 0, 0.5, 0.099], ["Nd", "4b", 0, 0.5, 0.25], ["Cu", "8f", 0, 0, 0.1769], ["Nb", "4c", 0, 0, 0], ["O", "8f", 0, 0, 0.0829], ["O", "8h", 0.1858, 0.6858, 0], ["O", "16l", 0.2483, 0.7483, 0.3157]], "relaxed_in": "r²SCAN+U (U = 3 eV on Cu)", "starting_structure": "a calculated one from the Open Quantum Materials Database"}, "ground_state": {"method": "r²SCAN+U", "program": "our DFT code", "energy_above_hull_meV_per_atom": 0, "magnetic_order_without_4f_moments": "antiferromagnetic"}, "notes_on_the_results": {"notes": ["The remaining notes are on the crystal's structure and ground state.", "The electrons with a U may settle in several states, and this is the lowest that a search found in this cell."]}, "run_times": {"this_property": ["Our DFT code, r²SCAN+U single point with density of states, 2 runs (28 atoms, 5×5×5 k-mesh, 11×11×11 k-mesh for the density of states, spin-polarised): 3.5 to 4.2 min each on 16 vCPUs (AMD EPYC).", "Of these, the runs added for the analysis of the shells (methods run: r²SCAN+U) used 55 vCPU-minutes.", "Of these, the runs added for the analysis of the band edges (methods run: r²SCAN+U) used 67 vCPU-minutes.", "A calculation may also rest on runs that weren't added for it."]}}